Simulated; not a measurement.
{"formula": "BaSr2PdO5", "space_group": "Immm", "property": "electronic permittivity and Born charges", "method": {"name": "HSE06 perturbation theory, with the ions held, on the structure from r²SCAN", "program": "dft", "known_error": "In our tests of HSE06 on 19 crystals without moments, the electronic permittivity was typically 2% from the measured one, and at worst 35% too low."}, "notes": ["HSE06, or a U, can also open a gap in a crystal that is really a metal, and an insulator's response then doesn't apply to it.", "The indices and the reflectance, at normal incidence, hold well below the gap and above the vibrations, and the polarisability is by Clausius and Mossotti's relation. A single permittivity is a mean over directions, and the single index and the reflectance follow from the mean electronic permittivity. The principal indices are listed lowest first, and the birefringence is their spread.", "Tensors have x along a and y in the plane of a and b, and a Born tensor is that of the atom at its site's listed position, with a row for each direction of the field. An element's sites are numbered in the structure's order.", "The structure's stability wasn't tested in HSE06."], "caution": "Some of these results are doubtful; see the notes after them.", "structure": {"cell": {"a": 3.949, "b": 5.943, "c": 11.705}, "sites": [["Ba", "2a", 0, 0, 0], ["Sr", "4j", 0.5, 0, 0.2895], ["Pd", "2c", 0.5, 0.5, 0], ["O", "2d", 0.5, 0, 0.5], ["O", "8l", 0, 0.2356, 0.3726]], "relaxed_in": "r²SCAN", "starting_structure": "a calculated one, made by putting other elements into a structure from the Materials Project or the Crystallography Open Database and relaxing it with the learned potential PET-OMat"}, "values": {"electronic_permittivity": 5.12, "refractive_index": 2.26, "principal_refractive_indices": [2.144, 2.199, 2.436], "birefringence": 0.292, "reflectance_below_the_gap": 0.15, "electronic_polarisability_Å3_per_formula_unit": 19.0, "electronic_permittivity_tensor": [[5.94, 0, 0], [0, 4.6, 0], [0, 0, 4.83]], "born_charges_e": [{"site": "Ba", "mean": 2.72, "tensor": [[2.92, 0, 0], [0, 3.64, 0], [0, 0, 1.59]]}, {"site": "Sr", "mean": 2.58, "tensor": [[2.3, 0, 0], [0, 2.04, 0], [0, 0, 3.41]]}, {"site": "Pd", "mean": 4.3, "tensor": [[6.48, 0, 0], [0, 3.08, 0], [0, 0, 3.32]]}, {"site": "O1", "mean": -3.36, "tensor": [[-7.12, 0, 0], [0, -1.27, 0], [0, 0, -1.7]]}, {"site": "O2", "mean": -2.2, "tensor": [[-1.72, 0, 0], [0, -2.38, 0.97], [0, 0.86, -2.51]]}]}, "ground_state": {"method": "r²SCAN", "program": "dft", "energy_above_hull_meV_per_atom": 28, "magnetic_order": "none"}, "notes_on_the_results": {"notes": ["The crystal has no gap in r²SCAN, and a separate run found one of 1.18 eV in HSE06.", "Where the gap without exact exchange is narrow or closed, as it is here, HSE06's electronic permittivity can be far off.", "The remaining notes are on the crystal's structure and ground state.", "The ground state's bands, in r²SCAN, touch or overlap only slightly, and that functional can close a real gap."]}, "run_times": {"this_property": ["HSE06 single point (9 atoms, 72 k-points): 16 s on 16 vCPUs (AMD EPYC).", "HSE06 DFPT permittivity and Born charges with their ground state (9 atoms, 72 k-points, 1,792-point k-mesh for the field's response in a reduced basis, 3,200-point k-mesh for the sum of the electric susceptibility, 12-point k-mesh for the exact exchange in that response): 62 min on 32 vCPUs (Intel Xeon).", "Together these used 33 vCPU-hours."]}}